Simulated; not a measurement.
{"formula": "C15H14BrCuN3O2", "space_group": "P-1", "property": "electric field gradients and quadrupole couplings", "method": {"name": "r²SCAN+rVV10", "program": "dft", "known_error": "In our tests on 74 crystals, none a known magnet or with a U, 83 quadrupole couplings lay typically 10% from the measured ones, but small ones can be far off, and in four salts with nearly degenerate d orbitals Fe's Mössbauer splittings were mostly 1.6 to 3 times too large."}, "notes": ["The gradients are for atoms at rest. Vzz is the tensor's principal value of largest size. A coupling is the size of eQVzz/h, for the isotope's tabulated quadrupole moment Q (Stone, IAEA, INDC(NDS)-0833, 2021). A site's number counts its element's sites in the structure's order.", "The gradients are those of the magnetic state, whose order, uneven filling of the orbitals or slight distortion can give a site a gradient or an asymmetry that the structure's symmetry forbids. Where it makes a site's atoms differ, the largest is given. An NQR line leaves out the hyperfine field of that order, which would split it.", "Our tests had no ²H, and no ¹⁴N in a molecule. Where water or a CH₃, NH₃ or NH₄ group turns, a measured coupling is an average, and can be far smaller.", "The remaining notes are on the crystal's structure and ground state.", "r²SCAN binds monovalent Cu in oxides too weakly against divalent Cu and the metal, by about 0.1 eV for each Cu atom in our test against measurement. So it makes Cu₂O unstable against CuO and Cu, though the real one is stable. r²SCAN binds monovalent Cu in halides too weakly against divalent Cu and the metal, by 0.3 to 0.5 eV for each Cu atom in our tests against measurement. So it makes the real CuCl, CuBr and CuI unstable, and halides with less Cu too stable.", "Without a U, the gap in r²SCAN+rVV10 of a compound with moments on an open d shell can be several times too narrow.", "r²SCAN+rVV10 can choose the wrong magnetic order, or give one to a crystal that really has none."], "caution": "Some of these results are doubtful; see the notes after them.", "values": {"sites": {"N1": {"Vzz_1e21_V_per_m2": 4.96, "asymmetry": 0.06, "isotope": "14N", "quadrupole_coupling_size_MHz": 2.45, "highest_NQR_line_MHz": 1.88}, "N2": {"Vzz_1e21_V_per_m2": -5.37, "asymmetry": 0.0, "isotope": "14N", "quadrupole_coupling_size_MHz": 2.66, "highest_NQR_line_MHz": 1.99}, "N3": {"Vzz_1e21_V_per_m2": -5.66, "asymmetry": 0.56, "isotope": "14N", "quadrupole_coupling_size_MHz": 2.8, "highest_NQR_line_MHz": 2.49}, "H1": {"Vzz_1e21_V_per_m2": 2.62, "asymmetry": 0.06, "isotope": "2H", "quadrupole_coupling_size_MHz": 0.181, "highest_NQR_line_MHz": 0.138}, "H2": {"Vzz_1e21_V_per_m2": 2.8, "asymmetry": 0.04, "isotope": "2H", "quadrupole_coupling_size_MHz": 0.193, "highest_NQR_line_MHz": 0.147}, "H3": {"Vzz_1e21_V_per_m2": 2.56, "asymmetry": 0.05, "isotope": "2H", "quadrupole_coupling_size_MHz": 0.177, "highest_NQR_line_MHz": 0.135}, "H4": {"Vzz_1e21_V_per_m2": 2.86, "asymmetry": 0.07, "isotope": "2H", "quadrupole_coupling_size_MHz": 0.197, "highest_NQR_line_MHz": 0.151}, "H5": {"Vzz_1e21_V_per_m2": 2.83, "asymmetry": 0.07, "isotope": "2H", "quadrupole_coupling_size_MHz": 0.195, "highest_NQR_line_MHz": 0.15}, "H6": {"Vzz_1e21_V_per_m2": 2.89, "asymmetry": 0.05, "isotope": "2H", "quadrupole_coupling_size_MHz": 0.2, "highest_NQR_line_MHz": 0.152}, "H7": {"Vzz_1e21_V_per_m2": 2.92, "asymmetry": 0.18, "isotope": "2H", "quadrupole_coupling_size_MHz": 0.202, "highest_NQR_line_MHz": 0.16}, "H8": {"Vzz_1e21_V_per_m2": 2.86, "asymmetry": 0.07, "isotope": "2H", "quadrupole_coupling_size_MHz": 0.198, "highest_NQR_line_MHz": 0.152}, "H9": {"Vzz_1e21_V_per_m2": 2.87, "asymmetry": 0.05, "isotope": "2H", "quadrupole_coupling_size_MHz": 0.198, "highest_NQR_line_MHz": 0.151}, "H10": {"Vzz_1e21_V_per_m2": 2.76, "asymmetry": 0.08, "isotope": "2H", "quadrupole_coupling_size_MHz": 0.191, "highest_NQR_line_MHz": 0.147}, "H11": {"Vzz_1e21_V_per_m2": 2.68, "asymmetry": 0.05, "isotope": "2H", "quadrupole_coupling_size_MHz": 0.185, "highest_NQR_line_MHz": 0.141}, "H12": {"Vzz_1e21_V_per_m2": 2.86, "asymmetry": 0.06, "isotope": "2H", "quadrupole_coupling_size_MHz": 0.198, "highest_NQR_line_MHz": 0.151}, "H13": {"Vzz_1e21_V_per_m2": 2.87, "asymmetry": 0.07, "isotope": "2H", "quadrupole_coupling_size_MHz": 0.198, "highest_NQR_line_MHz": 0.152}, "H14": {"Vzz_1e21_V_per_m2": 2.72, "asymmetry": 0.05, "isotope": "2H", "quadrupole_coupling_size_MHz": 0.188, "highest_NQR_line_MHz": 0.143}, "Cu": {"Vzz_1e21_V_per_m2": -10.2, "asymmetry": 0.72, "Vzz_axis": "at 83° to its shortest bond (to N)", "isotope": "63Cu", "quadrupole_coupling_size_MHz": 54.4, "highest_NQR_line_MHz": 29.5}, "C1": {"Vzz_1e21_V_per_m2": 4.12, "asymmetry": 0.04}, "C2": {"Vzz_1e21_V_per_m2": 2.13, "asymmetry": 0.48}, "C3": {"Vzz_1e21_V_per_m2": 2.85, "asymmetry": 0.91}, "C4": {"Vzz_1e21_V_per_m2": 2.81, "asymmetry": 0.14}, "C5": {"Vzz_1e21_V_per_m2": 2.67, "asymmetry": 0.13}, "C6": {"Vzz_1e21_V_per_m2": 2.96, "asymmetry": 0.04}, "C7": {"Vzz_1e21_V_per_m2": 3.05, "asymmetry": 0.97}, "C8": {"Vzz_1e21_V_per_m2": 2.91, "asymmetry": 0.13}, "C9": {"Vzz_1e21_V_per_m2": 2.86, "asymmetry": 0.17}, "C10": {"Vzz_1e21_V_per_m2": 3.49, "asymmetry": 0.48}, "C11": {"Vzz_1e21_V_per_m2": 3.05, "asymmetry": 0.12}, "C12": {"Vzz_1e21_V_per_m2": 2.45, "asymmetry": 0.62}, "C13": {"Vzz_1e21_V_per_m2": 3.24, "asymmetry": 0.35}, "C14": {"Vzz_1e21_V_per_m2": 3.12, "asymmetry": 0.08}, "C15": {"Vzz_1e21_V_per_m2": 3.12, "asymmetry": 0.14}, "O1": {"Vzz_1e21_V_per_m2": -12.9, "asymmetry": 0.55, "isotope": "17O", "quadrupole_coupling_size_MHz": 8.0, "highest_NQR_line_MHz": 2.28}, "O2": {"Vzz_1e21_V_per_m2": -10.4, "asymmetry": 0.86, "isotope": "17O", "quadrupole_coupling_size_MHz": 6.47, "highest_NQR_line_MHz": 1.75}, "Br": {"Vzz_1e21_V_per_m2": 19.5, "asymmetry": 0.72, "isotope": "79Br", "quadrupole_coupling_size_MHz": 145, "highest_NQR_line_MHz": 78.8}}}, "structure": {"cell": {"a": 7.952, "b": 9.471, "c": 10.101, "alpha": 92.07, "beta": 90.9, "gamma": 94.28}, "sites": [["N", "2i", 0.128, 0.3953, 0.3139], ["N", "2i", 0.1707, 0.3891, 0.5647], ["N", "2i", 0.2721, 0.5805, 0.0375], ["H", "2i", 0.0213, 0.187, 0.3297], ["H", "2i", 0.0782, 0.851, 0.1965], ["H", "2i", 0.1218, 0.6823, 0.6478], ["H", "2i", 0.1504, 0.8617, 0.4378], ["H", "2i", 0.1552, 0.3219, 0.8881], ["H", "2i", 0.1436, 0.1185, 0.0105], ["H", "2i", 0.1629, 0.566, 0.9816], ["H", "2i", 0.2028, 0.8875, 0.9035], ["H", "2i", 0.282, 0.1952, 0.2259], ["H", "2i", 0.3144, 0.4708, 0.7245], ["H", "2i", 0.3955, 0.6923, 0.8908], ["H", "2i", 0.4701, 0.039, 0.3367], ["H", "2i", 0.4741, 0.1922, 0.7685], ["H", "2i", 0.4768, 0.3413, 0.97], ["Cu", "2i", 0.3001, 0.491, 0.4242], ["C", "2i", 0.0077, 0.7835, 0.2637], ["C", "2i", 0.0095, 0.2946, 0.3714], ["C", "2i", 0.0442, 0.2975, 0.518], ["C", "2i", 0.0477, 0.7904, 0.3978], ["C", "2i", 0.1218, 0.4236, 0.1877], ["C", "2i", 0.1233, 0.3117, 0.7834], ["C", "2i", 0.2098, 0.396, 0.6944], ["C", "2i", 0.2286, 0.0508, 0.058], ["C", "2i", 0.2616, 0.9213, -0.0018], ["C", "2i", 0.2679, 0.5304, 0.1577], ["C", "2i", 0.3041, 0.0933, 0.1797], ["C", "2i", 0.3693, 0.8334, 0.0602], ["C", "2i", 0.3998, 0.6903, -0.0012], ["C", "2i", 0.4111, 0.0057, 0.2421], ["C", "2i", 0.4435, 0.8764, 0.1826], ["O", "2i", 0.0201, 0.3725, 0.1005], ["O", "2i", 0.378, 0.5639, 0.2462], ["Br", "2i", 0.4421, 0.6841, 0.5524]], "relaxed_in": "r²SCAN+rVV10", "starting_structure": "a measured one from the Crystallography Open Database"}, "ground_state": {"method": "r²SCAN+rVV10", "program": "dft", "energy_above_hull_meV_per_atom": 206, "magnetic_order": "ferromagnetic", "kind_of_order_is_decided_in_this_method": false}, "notes_on_the_results": {"notes": ["By Löwdin's projections, Cu's d orbitals hold 9.36 electrons, and dxy + dx²−y² − (dxz + dyz)/2 − dz² is −0.53, with z along the axis of Vzz. These counts move charge from anions to cations, so they compare only between sites with like neighbours, and to about 0.03 electron. A positive imbalance makes Vzz more positive, but uneven p orbitals, which aren't counted, often outweigh it.", "Where the asymmetry is near 1, Vzz's sign and axis say little.", "The remaining notes are on the crystal's structure and ground state.", "The magnetic order is undecided, since the lowest states are too close to rank with confidence."]}, "run_times": {"this_property": ["r²SCAN+rVV10 single point with electric field gradients (72 atoms, 64 k-points, spin-polarised): 90 s on 16 vCPUs (AMD EPYC).", "r²SCAN+rVV10 single point (72 atoms, 64 k-points, spin-polarised): 1.9 min on 16 vCPUs (AMD EPYC).", "Together these used 54 vCPU-minutes."]}}